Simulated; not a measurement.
{"material": "Hf on F-terminated diamond(111)", "family": "contacts to diamond", "design": {"semiconductor": "diamond", "face": "(111)", "contact": "Hf", "termination": "F"}, "name": "Hf on F-terminated diamond(111)", "semiconductor": "diamond", "semiconductor_face": "(111)", "contact": "Hf", "contact_structure": "hcp", "contact_space_group": "P6_3/mmc", "spin": "none, so any magnetic order is left out", "terminating_element": "F", "segregated_element": null, "method": "Periodic cells of alternating semiconductor and contact, each with two interfaces and its own orientation of the contact, which takes the strain. The learned potential PET-MAD chose each cell's endings and arrangement. Our DFT code then relaxed all but the semiconductor's middle in r²SCAN (PAW, 480 eV). A barrier joins r²SCAN's Fermi level to the bulk's HSE06 band edges through the electrostatic potential in that middle, with spin–orbit coupling in the valence edge. It and the interface energy are means of the cell's two interfaces. The interface energy is against the bulk semiconductor and the strained contact, whose strain energy is the learned potential's, at the chemical potentials given, which are in the middle of any range that is left free, and against the pure element for any added atoms. That with no reservoir has each cell at the potentials that favour it least, of those that the two crystals allow. A relaxation has settled once its forces are under 0.12 eV/Å and the next step promises under 0.03 eV, or once they are under 0.35 eV/Å and two steps have gained under 0.03 eV.", "check_against_measurements": {"summary": "This method failed its comparison with measurements on such contacts. Against published hole barriers of 38 contacts on bare or terminated diamond, it was 0.62 eV off (root mean square), and 0.31 eV too high on average. The difference between two contacts or terminations was 0.66 eV off, which ties with the 0.67 eV of predicting none. Compounds and interface energies are unchecked. That comparison came before terminated faces were made to keep their order, and a rerun of most of those cases was no better. The calculated gap is 5.30 eV, against a measured 5.47 (as quoted by Baumann and Nemanich, Journal of Applied Physics 83, 2072, 1998). So these values are this method's, and aren't known to be a real contact's.", "properties": {}}, "notes": ["with one cell, the barrier is that of the arrangement found, and another search could give a different one", "the interface energy includes the added atoms' binding, against their own gas or crystal, so it can be negative", "every interface is clean and at 0 K; the search lets the outer 3 to 4 Å of each crystal mix, which for a reactive metal can take up most or all of the contact, as that may be only 11 Å thick", "the search is short and can miss the lowest arrangement, and the barriers have no image lowering or band bending", "the k-mesh is shifted to leave out the zone's centre, so states at a band's very edge aren't sampled; a negative barrier means that the Fermi level lies in the band, and its size is rough", "VASP supplied the band edges' small steps from the k-mesh to the true extrema, and the spin–orbit shift", "each face has one terminating atom for each of its outer atoms, and the search favoured arrangements that keep that layer on it under the contact"], "electron_barrier_eV": 0.73, "hole_barrier_eV": 4.57, "hse06_band_gap_eV": 5.3, "interface_energy_J_per_m2": -3.84, "interface_energy_with_no_reservoir_J_per_m2": -3.84, "values_are": "means over the cells", "cells_without_a_result": 0, "barrier_standard_error_eV": 0.23, "barrier_standard_error_is": "from the 0.23 eV by which such a contact's cells usually scatter", "chemical_potentials_against_the_elements_eV": {"C": 0.0, "Hf": 0.0}, "cells": [{"contact_face": "(0001)", "contact_strains_percent": [4.1, 4.1], "area_angstrom2": 38.4, "formula": "C126F14Hf24", "electron_barrier_eV": 0.73, "hole_barrier_eV": 4.57, "interface_energy_J_per_m2": -3.84, "k_mesh": [6, 6, 1], "largest_force_eV_per_angstrom": 0.16, "relaxation_settled": true, "thickest_mixed_layer_angstrom": 0.0, "contact_atoms": 24, "contact_atoms_over_3.6_angstrom_from_the_semiconductors": 24, "structure_from_the_learned_potential": {"lattice_angstrom": [[-1.259, 6.541, 0.0], [-5.035, -4.361, 0.0], [0.619, 1.726, 36.857]], "species": ["Hf", "Hf", "Hf", "Hf", "Hf", "Hf", "Hf", "Hf", "F", "F", "F", "F", "F", "F", "F", "C", "C", "C", "C", "C", "C", "C", "C", "C", "C", "C", "C", "C", "C", "C", "C", "C", "C", "C", "C", "C", "C", "C", "C", "C", "C", "C", "C", "C", "C", "C", "C", "C", "C", "C", "C", "C", "C", "C", "C", "C", "C", "C", "C", "C", "C", "C", "C", "C", "C", "C", "C", "C", "C", "C", "C", "C", "C", "C", "C", "C", "C", "C", "C", "C", "C", "C", "C", "C", "C", "C", "C", "C", "C", "C", "C", "C", "C", "C", "C", "C", "C", "C", "C", "C", "C", "C", "C", "C", "C", "C", "C", "C", "C", "C", "C", "C", "C", "C", "C", "C", "C", "C", "C", "C", "C", "C", "C", "C", "C", "C", "C", "C", "C", "C", "C", "C", "C", "C", "C", "C", "C", "C", "C", "C", "C", "F", "F", "F", "F", "F", "F", "F", "Hf", "Hf", "Hf", "Hf", "Hf", "Hf", "Hf", "Hf", "Hf", "Hf", "Hf", "Hf", "Hf", "Hf", "Hf", "Hf"], "cartesian_positions_angstrom": [[-2.602, 3.011, -14.664], [-5.109, 0.842, -14.589], [-1.959, -0.269, -14.584], [-4.509, -2.444, -14.592], [-2.57, -2.144, -12.284], [-3.196, 1.265, -12.28], [-0.782, 3.368, -12.283], [-0.072, 0.092, -12.236], [-2.519, -1.447, -9.867], [-5.034, 2.914, -9.868], [-3.78, 0.73, -9.865], [-5.031, -1.443, -9.863], [-1.261, 0.734, -9.862], [-1.261, 5.087, -9.86], [-2.516, 2.906, -9.85], [-5.038, 2.911, -8.447], [-3.773, 0.734, -8.442], [-5.041, -1.442, -8.442], [-2.521, -1.453, -8.443], [-2.518, 2.911, -8.44], [-1.26, 5.091, -8.441], [-1.257, 0.731, -8.443], [-3.778, 3.636, -7.972], [-5.036, 1.458, -7.971], [-3.778, -0.721, -7.972], [-2.516, 1.458, -7.969], [-1.261, -0.722, -7.971], [-5.035, -2.899, -7.971], [-1.263, 3.638, -7.966], [-3.778, 3.634, -6.418], [-3.778, -0.723, -6.412], [-5.036, 1.458, -6.413], [-5.033, -2.902, -6.415], [-1.26, -0.724, -6.413], [-2.516, 1.455, -6.413], [-1.262, 3.635, -6.414], [-3.774, -2.178, -5.907], [-5.036, -4.355, -5.904], [-3.774, 2.183, -5.905], [-2.52, 4.362, -5.905], [-5.04, 0.003, -5.905], [-2.518, 0.002, -5.905], [-1.258, 2.183, -5.905], [-3.777, -2.177, -4.366], [-6.293, 2.181, -4.361], [-2.518, 4.361, -4.364], [-5.035, 0.003, -4.362], [-3.775, 2.183, -4.364], [-2.518, 0.0, -4.363], [-1.256, 2.182, -4.363], [-5.033, -1.451, -3.852], [-1.26, 5.088, -3.853], [-3.776, 0.73, -3.854], [-5.034, 2.91, -3.854], [-1.259, 0.728, -3.854], [-2.516, 2.909, -3.854], [-2.517, -1.454, -3.853], [-5.036, -1.454, -2.313], [-1.259, 5.088, -2.313], [-3.777, 0.727, -2.313], [-5.036, 2.907, -2.313], [-1.259, 0.727, -2.313], [-2.518, 2.907, -2.313], [-2.518, -1.454, -2.313], [-3.777, -0.727, -1.799], [-5.036, 1.454, -1.799], [-2.518, 1.454, -1.799], [-3.777, 3.634, -1.799], [-5.036, -2.907, -1.799], [-1.259, 3.634, -1.799], [-1.259, -0.727, -1.799], [-3.777, -0.727, -0.257], [-5.036, 1.454, -0.257], [-2.518, 1.454, -0.257], [-3.777, 3.634, -0.257], [-5.036, -2.907, -0.257], [-1.259, 3.634, -0.257], [-1.259, -0.727, -0.257], [-2.518, 0.0, 0.257], [-3.777, 2.18, 0.257], [-1.259, 2.18, 0.257], [-2.518, 4.361, 0.257], [-3.777, -2.18, 0.257], [-5.036, 0.0, 0.257], [-1.259, 6.541, 0.257], [-2.518, 0.0, 1.799], [-3.777, 2.18, 1.799], [-1.259, 2.18, 1.799], [-2.518, 4.361, 1.799], [-3.777, -2.18, 1.799], [-5.036, 0.0, 1.799], [-1.259, 6.541, 1.799], [-1.259, 0.727, 2.313], [-2.518, 2.907, 2.313], [-5.036, -1.454, 2.313], [-1.259, 5.088, 2.313], [-2.518, -1.454, 2.313], [-3.777, 0.727, 2.313], [-5.036, 2.907, 2.313], [-1.257, 0.725, 3.851], [-2.519, 2.911, 3.854], [-5.037, -1.449, 3.855], [-1.258, 5.089, 3.856], [-2.515, -1.453, 3.852], [-3.776, 0.724, 3.856], [-5.037, 2.907, 3.851], [-1.261, 3.636, 4.367], [-3.773, -0.73, 4.366], [-1.259, -0.726, 4.366], [-2.516, 1.454, 4.362], [-5.035, -2.905, 4.362], [-3.781, 3.635, 4.368], [-5.034, 1.456, 4.365], [-1.258, 3.638, 5.908], [-5.036, -2.906, 5.906], [-3.778, 3.635, 5.91], [-3.773, -0.725, 5.909], [-5.034, 1.458, 5.909], [-2.515, 1.456, 5.905], [-1.258, -0.722, 5.909], [-2.52, 4.364, 6.416], [-2.516, 0.005, 6.422], [-3.778, -2.181, 6.414], [-5.033, 0.003, 6.418], [-1.256, 2.182, 6.416], [-3.773, 2.182, 6.416], [-5.035, -4.358, 6.419], [-1.256, 2.188, 7.969], [-2.511, 0.001, 7.976], [-2.518, 4.362, 7.97], [-5.033, -0.0, 7.974], [-3.779, 2.182, 7.971], [-5.034, -4.361, 7.976], [-3.771, -2.176, 7.972], [-2.517, 2.907, 8.443], [-3.772, 0.726, 8.44], [-1.253, 0.736, 8.445], [-5.03, -1.453, 8.446], [-1.26, 5.086, 8.444], [-5.035, 2.909, 8.447], [-2.515, -1.45, 8.45], [-2.52, 2.91, 9.853], [-3.777, 0.731, 9.858], [-5.032, -1.453, 9.864], [-2.509, -1.448, 9.869], [-1.258, 5.088, 9.866], [-1.249, 0.732, 9.87], [-5.033, 2.911, 9.874], [-3.869, -0.713, 12.23], [-2.022, 4.65, 12.295], [-1.401, 1.563, 12.294], [-4.398, 2.563, 12.304], [-5.137, 0.724, 14.597], [-1.994, -0.328, 14.589], [-4.482, -2.521, 14.597], [-2.609, 2.926, 14.699], [-3.869, -0.712, 17.187], [-1.335, 1.461, 17.206], [-4.51, 2.554, 17.208], [-1.98, 4.758, 17.205], [-5.117, 0.745, 19.663], [-2.606, 2.911, 19.667], [-4.495, -2.529, 19.678], [-1.992, -0.34, 19.663]]}, "structure_relaxed_in_r2scan": {"lattice_angstrom": [[-1.259, 6.541, 0.0], [-5.035, -4.361, 0.0], [0.586, 1.755, 39.691]], "species": ["Hf", "Hf", "Hf", "Hf", "Hf", "Hf", "Hf", "Hf", "F", "F", "F", "F", "F", "F", "F", "C", "C", "C", "C", "C", "C", "C", "C", "C", "C", "C", "C", "C", "C", "C", "C", "C", "C", "C", "C", "C", "C", "C", "C", "C", "C", "C", "C", "C", "C", "C", "C", "C", "C", "C", "C", "C", "C", "C", "C", "C", "C", "C", "C", "C", "C", "C", "C", "C", "C", "C", "C", "C", "C", "C", "C", "C", "C", "C", "C", "C", "C", "C", "C", "C", "C", "C", "C", "C", "C", "C", "C", "C", "C", "C", "C", "C", "C", "C", "C", "C", "C", "C", "C", "C", "C", "C", "C", "C", "C", "C", "C", "C", "C", "C", "C", "C", "C", "C", "C", "C", "C", "C", "C", "C", "C", "C", "C", "C", "C", "C", "C", "C", "C", "C", "C", "C", "C", "C", "C", "C", "C", "C", "C", "C", "C", "F", "F", "F", "F", "F", "F", "F", "Hf", "Hf", "Hf", "Hf", "Hf", "Hf", "Hf", "Hf", "Hf", "Hf", "Hf", "Hf", "Hf", "Hf", "Hf", "Hf"], "cartesian_positions_angstrom": [[-2.544, 3.036, -16.316], [-5.081, 0.803, -16.246], [-1.93, -0.286, -16.252], [-4.434, -2.424, -16.362], [-2.633, -2.197, -14.007], [-3.152, 1.26, -13.946], [-0.676, 3.223, -14.005], [-0.005, 0.204, -13.973], [-2.518, -1.451, -9.837], [-5.04, 2.907, -9.837], [-3.78, 0.722, -9.837], [-5.036, -1.448, -9.836], [-1.261, 0.726, -9.835], [-1.263, 5.087, -9.839], [-2.519, 2.909, -9.838], [-5.036, 2.908, -8.474], [-3.78, 0.728, -8.474], [-5.038, -1.453, -8.472], [-2.519, -1.454, -8.473], [-2.52, 2.908, -8.475], [-1.262, 5.087, -8.475], [-1.261, 0.729, -8.473], [-3.777, 3.634, -7.971], [-5.039, 1.454, -7.972], [-3.778, -0.727, -7.973], [-2.521, 1.454, -7.973], [-1.26, -0.726, -7.973], [-5.036, -2.907, -7.972], [-1.262, 3.634, -7.972], [-3.779, 3.633, -6.424], [-3.778, -0.726, -6.424], [-5.038, 1.454, -6.424], [-5.037, -2.905, -6.424], [-1.261, -0.727, -6.424], [-2.519, 1.453, -6.425], [-1.261, 3.634, -6.425], [-3.778, -2.18, -5.91], [-5.038, -4.36, -5.91], [-3.778, 2.179, -5.909], [-2.519, 4.36, -5.91], [-5.037, -0.001, -5.911], [-2.519, -0.0, -5.911], [-1.26, 2.181, -5.91], [-3.779, -2.18, -4.368], [-6.295, 2.18, -4.367], [-2.518, 4.362, -4.367], [-5.036, 0.0, -4.369], [-3.779, 2.182, -4.367], [-2.518, -0.0, -4.369], [-1.261, 2.179, -4.367], [-5.037, -1.454, -3.856], [-1.258, 5.087, -3.855], [-3.776, 0.726, -3.856], [-5.038, 2.908, -3.854], [-1.259, 0.726, -3.854], [-2.518, 2.907, -3.855], [-2.519, -1.454, -3.856], [-5.036, -1.454, -2.313], [-1.259, 5.088, -2.313], [-3.777, 0.727, -2.313], [-5.036, 2.907, -2.313], [-1.259, 0.727, -2.313], [-2.518, 2.907, -2.313], [-2.518, -1.454, -2.313], [-3.777, -0.727, -1.799], [-5.036, 1.454, -1.799], [-2.518, 1.454, -1.799], [-3.777, 3.634, -1.799], [-5.036, -2.907, -1.799], [-1.259, 3.634, -1.799], [-1.259, -0.727, -1.799], [-3.777, -0.727, -0.257], [-5.036, 1.454, -0.257], [-2.518, 1.454, -0.257], [-3.777, 3.634, -0.257], [-5.036, -2.907, -0.257], [-1.259, 3.634, -0.257], [-1.259, -0.727, -0.257], [-2.518, 0.0, 0.257], [-3.777, 2.18, 0.257], [-1.259, 2.18, 0.257], [-2.518, 4.361, 0.257], [-3.777, -2.18, 0.257], [-5.036, 0.0, 0.257], [-1.259, 6.541, 0.257], [-2.518, 0.0, 1.799], [-3.777, 2.18, 1.799], [-1.259, 2.18, 1.799], [-2.518, 4.361, 1.799], [-3.777, -2.18, 1.799], [-5.036, 0.0, 1.799], [-1.259, 6.541, 1.799], [-1.259, 0.727, 2.313], [-2.518, 2.907, 2.313], [-5.036, -1.454, 2.313], [-1.259, 5.088, 2.313], [-2.518, -1.454, 2.313], [-3.777, 0.727, 2.313], [-5.036, 2.907, 2.313], [-1.258, 0.728, 3.855], [-2.519, 2.906, 3.855], [-5.036, -1.455, 3.854], [-1.26, 5.088, 3.855], [-2.517, -1.454, 3.854], [-3.778, 0.726, 3.854], [-5.035, 2.906, 3.855], [-1.259, 3.633, 4.366], [-3.776, -0.728, 4.367], [-1.259, -0.726, 4.368], [-2.519, 1.452, 4.367], [-5.034, -2.908, 4.368], [-3.777, 3.634, 4.368], [-5.036, 1.452, 4.368], [-1.26, 3.633, 5.909], [-5.036, -2.908, 5.909], [-3.777, 3.634, 5.909], [-3.776, -0.727, 5.91], [-5.035, 1.453, 5.909], [-2.518, 1.454, 5.909], [-1.259, -0.728, 5.909], [-2.518, 4.36, 6.424], [-2.516, -0.0, 6.424], [-3.777, -2.182, 6.424], [-5.036, -0.0, 6.423], [-1.258, 2.179, 6.424], [-3.776, 2.18, 6.423], [-5.035, -4.362, 6.422], [-1.259, 2.179, 7.97], [-2.518, -0.003, 7.971], [-2.518, 4.36, 7.971], [-5.034, 0.0, 7.97], [-3.776, 2.18, 7.97], [-5.035, -4.361, 7.97], [-3.778, -2.18, 7.971], [-2.517, 2.906, 8.473], [-3.775, 0.726, 8.472], [-1.259, 0.726, 8.472], [-5.036, -1.453, 8.472], [-1.258, 5.086, 8.472], [-5.034, 2.907, 8.472], [-2.518, -1.456, 8.474], [-2.517, 2.906, 9.835], [-3.775, 0.727, 9.835], [-5.035, -1.458, 9.834], [-2.519, -1.458, 9.835], [-1.26, 5.085, 9.836], [-1.26, 0.73, 9.837], [-5.032, 2.91, 9.837], [-3.898, -0.823, 13.557], [-2.004, 4.648, 13.535], [-1.266, 1.588, 13.59], [-4.479, 2.701, 13.592], [-5.112, 0.764, 15.83], [-1.962, -0.326, 15.829], [-4.501, -2.554, 15.95], [-2.617, 2.877, 15.909], [-3.853, -0.686, 18.433], [-1.35, 1.471, 18.45], [-4.487, 2.556, 18.45], [-1.97, 4.752, 18.426], [-5.121, 0.768, 20.837], [-2.601, 2.934, 20.861], [-4.49, -2.527, 20.852], [-1.959, -0.328, 20.835]]}}], "run_times": ["structure search with the learned potential PET-MAD (164 atoms): 1,503 s on 16 vCPUs (AMD EPYC).", "r²SCAN relaxation in our DFT code (164 atoms): 364 s on 16 vCPUs (AMD EPYC).", "r²SCAN single point in our DFT code (164 atoms): 874 s on 16 vCPUs (AMD EPYC)."]}